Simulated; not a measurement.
{"formula": "YCuGa", "space_group": "P-6m2", "property": "orbital make-up of the electronic states", "method": {"name": "r²SCAN, with Löwdin's projections of the states", "program": "our DFT code", "known_error": "In our tests on 61 crystals, our DFT code and VASP agreed within 0.05 eV on a centre and 1 point on a share nine times in ten, but another choice of orbitals often changes a share by 10 to 60% of itself, and typically moves a centre by 0.1 eV, or by 0.3 for an early metal's d and 0.7 for a metal's p."}, "notes": ["Our DFT code projects the states on free atoms' orbitals, made orthogonal by Löwdin's method, and our own script averages over energy, so counts and shares are approximate.", "A shell's centre is the mean energy of the middle 80% of its filled states, over all its element's atoms, and its marks are the means around their 10% and 90% points. Its count includes its share of the bonds, so a formally empty shell has one too.", "Energies are from the Fermi level, and states are counted down to −12 eV, or −17 for Y 4d, Ga 4s and Ga 4p. A shell may have gaps between its marks, so its centre is a mean and needn't be a level. Weight in a distant band can pull a mark far out, and the centre too.", "Densities of states are of both spins, and are converged to about 5%, except beside narrow peaks and in dips. Those at the Fermi level are averaged over about 0.1 eV, so beside a steep edge they take in its tail.", "The rest of the states lies in shells that aren't named, such as most elements' outer s, or in no orbital, as between the atoms. Most metals' empty p shells aren't projected on, so their neighbours' counts and shares take in part of that weight.", "The d shell of Y is wide enough to take in part of the neighbours' states, so its weight in the filled states and at the Fermi level can be too high."], "caution": "The crystal's structure or ground state is in some doubt; see the notes after the results.", "values": {"filled_shells": {"Y 4d": {"electrons_per_atom": 2.1, "centre_eV": -2.32, "lower_mark_eV": -6.2, "upper_mark_eV": -0.3}, "Cu 3d": {"electrons_per_atom": 9.7, "centre_eV": -3.21, "lower_mark_eV": -3.7, "upper_mark_eV": -2.6}, "Ga 4s": {"electrons_per_atom": 1.2, "centre_eV": -6.49, "lower_mark_eV": -7.9, "upper_mark_eV": -2.5}, "Ga 4p": {"electrons_per_atom": 2.6, "centre_eV": -2.1, "lower_mark_eV": -4.7, "upper_mark_eV": -0.4}}, "states_at_the_fermi_level_per_eV_per_atom": 0.5, "mean_states_per_eV_per_atom_in_ranges_from_the_fermi_level": {"−1.5 to 0 eV": 0.61, "−0.3 to 0 eV": 0.52, "0 to 0.3 eV": 0.51, "0 to 1.5 eV": 0.48}, "shares_at_the_fermi_level_percent": {"Y 4d": 52, "Ga 4p": 28, "Cu 3d": 6, "Ga 4s": 1, "the rest": 12}, "states_at_the_fermi_level_per_eV_per_atom_of_its_element": {"Y 4d": 0.78, "Cu 3d": 0.097, "Ga 4s": 0.016, "Ga 4p": 0.43}}, "structure": {"cell": {"a": 4.319, "c": 3.558}, "sites": [["Y", "1a", 0, 0, 0], ["Cu", "1d", "1/3", "2/3", 0.5], ["Ga", "1f", "2/3", "1/3", 0.5]], "relaxed_in": "r²SCAN", "starting_structure": "a calculated one from the Open Quantum Materials Database"}, "ground_state": {"method": "r²SCAN", "program": "our DFT code", "energy_above_hull_meV_per_atom": 12, "magnetic_order": "none"}, "notes_on_the_results": {"notes": ["Within 1.5 eV of the Fermi level the density of states, per eV and atom and averaged over about 0.1 eV, is highest (0.76) at −1.30 eV. It stays above half of that from −1.68 to +1.38 eV, which reaches beyond those 1.5 eV. Within 1.5 eV of the Fermi level it is lowest (0.38) at +1.40 eV.", "The remaining notes are on the crystal's structure and ground state.", "The crystal's relaxation began in space group P-6m2 with 6 atoms in the primitive cell, and ended within 0.03 Å of a smaller cell in that group.", "The crystal lies 12 meV per atom above another structure of this formula, one from Alexandria in space group Pnma."]}, "run_times": {"this_property": ["Our DFT code, r²SCAN single point with density of states (3 atoms, 10×10×10 k-mesh, 18×18×18 k-mesh for the density of states): 26 s on 4 vCPUs (AMD EPYC)."]}}